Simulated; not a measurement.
{"formula": "La2ScRh4As3", "space_group": "P-4m2", "property": "relaxed structure and formation energy", "method": {"name": "r²SCAN", "program": "dft", "known_error": "On compounds other than oxides and halides in our tests, it missed measured formation enthalpies by 0.06 eV per atom and volumes by 1.6% on average. Its competing phases and elements may have used any of our builds. Put on one zero, their energies agreed within 0.13 meV per atom in nine of ten, but about one magnetic run in fifty ended in another state."}, "notes": ["A learned potential took the relaxation's first steps, and DFT finished it. No distortion of lower symmetry was looked for, except any that an order of spins or orbitals brings, so the crystal may be unstable against one.", "The hull is built from a list of measured and predicted phases of these elements, in the same method. Most of those were relaxed by a learned potential and then loosely by DFT, which in a few left the potential's cell as it was.", "In our tests the cohesive energies of 22 transition metals missed by 0.4 eV per atom on average, and a compound carries its elements' errors in proportion.", "The states at the Fermi level are averaged over about 0.1 eV.", "A label such as Rh1 counts that element's sites, in the structure's order.", "Our list of phases has no other structure of this formula, so none was compared."], "values": {"formation_energy_eV_per_atom": -1.109, "energy_above_hull_meV_per_atom": 76, "cohesive_energy_eV_per_atom": 5.34, "band_gap_eV": 0.0, "states_at_fermi_level_per_eV_per_atom": 0.6, "unenhanced_sommerfeld_coefficient_mJ_per_K2_per_mol_of_atoms": 1.41, "density_g_per_cm3": 8.41, "volume_Å3_per_atom": 18.94, "magnetic_order": "none", "dimensions_of_bonding": 3, "is_polar": false, "nearest_neighbours_Å": {"Rh–As": 2.47, "Sc–Rh": 2.64, "La–As": 3.15}, "neighbours": {"La": "6 As (4 at 3.15 and 2 at 3.58 Å), 8 Rh (4 at 3.19 and 4 at 3.34 Å) and 2 Sc at 3.58 Å [LaAs₆ trigonal prism; 1 more As at 4.07 Å]", "Sc": "4 Rh at 2.64 Å, 4 As at 2.92 Å and 4 La at 3.58 Å", "Rh1 and Rh2": "4 As at 2.52 Å, 4 Rh at 2.92 Å and 4 La at 3.34 Å [RhAs₄ tetrahedron]", "Rh3": "3 As (1 at 2.47 and 2 at 2.64 Å), 2 Sc at 2.64 Å and 4 La at 3.19 Å", "As1": "4 Rh at 2.64 Å, 4 Sc at 2.92 Å and 4 La at 3.58 Å [distorted AsRh₄Sc₄La₄ cuboctahedron]", "As2": "5 Rh (1 at 2.47 and 4 at 2.52 Å) and 4 La at 3.15 Å"}, "lowest_mixture_of_other_formulas": [{"formula": "Sc2Rh5As", "space_group": "Pbam", "share_of_atoms": 0.4, "formation_energy_eV_per_atom": -0.863, "structure_is_from": "Alexandria"}, {"formula": "LaAs", "space_group": "Fm-3m", "share_of_atoms": 0.3, "formation_energy_eV_per_atom": -1.838, "structure_is_from": "the Materials Project"}, {"formula": "LaRh3As2", "space_group": "C2/m", "share_of_atoms": 0.3, "formation_energy_eV_per_atom": -0.96, "structure_is_from": "Alexandria"}], "energy_above_that_mixture_meV_per_atom": 76}, "structure": {"cell": {"a": 4.128, "c": 11.116}, "sites": [["La", "2g", 0, 0.5, 0.2636], ["Sc", "1a", 0, 0, 0], ["Rh", "1c", 0.5, 0.5, 0.5], ["Rh", "1d", 0, 0, 0.5], ["Rh", "2g", 0, 0.5, 0.8521], ["As", "1b", 0.5, 0.5, 0], ["As", "2g", 0, 0.5, 0.6295]], "relaxed_in": "r²SCAN", "before_relaxation": {"source": "a calculated one from the Alexandria database", "space_group": "P-4m2", "cell": {"a": 4.148, "c": 11.181}, "sites": [["La", "2g", 0, 0.5, 0.2649], ["Sc", "1a", 0, 0, 0], ["Rh", "1c", 0.5, 0.5, 0.5], ["Rh", "1d", 0, 0, 0.5], ["Rh", "2g", 0, 0.5, 0.8525], ["As", "1b", 0.5, 0.5, 0], ["As", "2g", 0, 0.5, 0.6305]]}}, "notes_on_the_results": {"notes": ["Through its 6 As, La shares faces with 2 La, edges with 2 La, 2 Sc and 9 Rh, and corners with 8 La (La–As–La 132 to 136°), 4 Sc and 10 Rh. Through its 4 As, Sc shares edges with 4 La, 4 Sc and 4 Rh, and corners with 8 La, 4 Sc (Sc–As–Sc 180°) and 8 Rh. Through their 4 As, Rh1 and Rh2 each share edges with 4 La and 4 Rh, and corners with 8 La and 8 Rh (Rh–As–Rh 110 to 125°). Through its 3 As, Rh3 shares edges with 5 La and 2 Sc, and corners with 2 La, 4 Sc and 10 Rh (Rh–As–Rh 103 to 125°).", "The formation energy is relative to double hcp La, hcp Sc (ferromagnetic in r²SCAN, unlike the real metal; the moments lower that metal by about 40 meV per Sc atom), fcc Rh and black As (not its usual form).", "No lower state came from starting with parallel or opposed spins."]}, "run_times": {"relaxation_and_ground_state": ["The learned potential PET-MAD, first guess at the structure, which DFT may not use (10 atoms): 13 s on 4 vCPUs (AMD EPYC).", "r²SCAN single point, 9 runs (10 atoms): from 11 s (216 k-points, light settings) to 26 s (432 k-points) on 4 vCPUs (AMD EPYC), summing to 2.8 min.", "r²SCAN single point, 3 runs (20 atoms, spin-polarised, light settings): from 16 s (98 k-points) to 32 s (128 k-points) on 16 vCPUs (AMD EPYC), summing to 73 s.", "r²SCAN relaxation (10 atoms, 196 k-points, 6 steps): 33 s on 4 vCPUs (AMD EPYC).", "r²SCAN single point with band energies (10 atoms, 256 k-points, bands at 115 k-points): 14 s on 16 vCPUs (AMD EPYC).", "Together these used 38 vCPU-minutes."]}}